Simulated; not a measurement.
{"formula": "Sc3PtAl3Sn2", "space_group": "P-62m", "property": "Bader charges", "method": {"name": "r²SCAN, with Bader's analysis of the density", "program": "our DFT code", "known_error": "In our tests on over 100 crystals, our DFT code's and VASP's mean charges of an element differed by 0.01 e in the median, and by about 0.3 e at most, in perchlorates, where our DFT code's match a calculation with all the electrons."}, "notes": ["A Bader charge is not an oxidation state: in a salt it's usually smaller, and in an alloy it also counts how the atoms share the space.", "Our own script averages the atoms' charges, and gives any maximum of the density on a bond between two like atoms of a non-metal or metalloid to those atoms.", "Electrons between the atoms, as in an electride, count as an atom's unless the density has a maximum there.", "The values leave out spin–orbit coupling."], "structure": {"cell": {"a": 7.004, "c": 4.146}, "sites": [["Sc", "3f", 0.3975, 0, 0], ["Pt", "1a", 0, 0, 0], ["Al", "3g", 0.7724, 0, 0.5], ["Sn", "2d", "1/3", "2/3", 0.5]], "relaxed_in": "r²SCAN", "starting_structure": "a calculated one from the Alexandria database"}, "values": {"mean_charges_e": {"Sc": 1.49, "Pt": -4.07, "Al": 1.36, "Sn": -2.25}, "mean_basin_volumes_Å3": {"Sc": 12.2, "Pt": 36.7, "Al": 10.6, "Sn": 35.5}}, "ground_state": {"method": "r²SCAN", "program": "our DFT code", "energy_above_hull_meV_per_atom": 27, "magnetic_order": "none"}, "run_times": {"this_property": ["Our DFT code, r²SCAN single point with Bader charges (9 atoms, 588 k-points): 33 s on 4 vCPUs (AMD EPYC)."]}}